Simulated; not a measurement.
{"formula": "RbCo2F6", "space_group": "C2/m", "property": "refractive index and optical absorption", "method": {"name": "r²SCAN+U by independent particles, moved to HSE06's gap, without excitons, local fields, phonons or spin–orbit coupling", "program": "dft", "known_error": "We have no test on magnets, and in our tests on 54 other crystals with direct gaps over 1.2 eV, it missed the refractive index measured below the gap by 3% on average."}, "notes": ["HSE06 can hold up moments and open a false gap in a compound that is really a metal, as many with one d electron or a mixed valence are.", "The onsets share the error of HSE06's gap. In our tests on 44 magnetic insulators of 3d metals, HSE06 missed the measured gap, mostly an edge of absorption, by 0.7 eV on average, and was usually too wide.", "The remaining notes are on the crystal's structure and ground state.", "In our tests on five chlorides and bromides, the gap in r²SCAN with a U was up to 1.5 eV too narrow. We have tested no fluoride, whose gap may be several eV too narrow.", "r²SCAN+U can choose the wrong magnetic order, or give one to a crystal that really has none.", "With a U, an order of the d orbitals can distort a crystal far more than it really does."], "caution": "Some of these results are doubtful; see the notes after them.", "structure": {"cell": {"a": 13.13, "b": 9.24, "c": 5.312, "beta": 113.73}, "sites": [["Rb", "2a", 0, 0, 0], ["Rb", "2d", 0, 0.5, 0.5], ["Co", "8j", 0.2499, 0.1669, 0.7493], ["F", "4i", 0.1622, 0, 0.7807], ["F", "4i", 0.3382, 0, 0.7242], ["F", "8j", 0.1576, 0.1963, 0.3519], ["F", "8j", 0.1594, 0.307, 0.8497]], "relaxed_in": "r²SCAN+U (U = 2.3 eV on Co)", "starting_structure": "a calculated one from the Alexandria database"}, "values": {"refractive_index_at_long_wavelengths": 2.35, "electronic_permittivity": 6.7, "refractive_index_at_589_nm": 1.35, "refractive_index_at_589_nm_by_polarisation": {"along b": 0.95, "at 48° from a": 1.5, "at 24° from c": 1.59}, "birefringence_at_long_wavelengths": 2.388, "birefringence_at_589_nm": 0.635, "abbe_number": null, "onset_of_direct_absorption_at_1_per_μm_eV": 0.56, "onset_above_band_gap_eV": 0.0, "onset_of_direct_absorption_at_10_per_μm_eV": 0.57, "direct_absorption_at_589_nm_per_μm": 0.12, "efficiency_of_an_ideal_solar_cell_0.5_μm_thick_by_direct_absorption_percent": 5.0}, "ground_state": {"method": "r²SCAN+U", "program": "dft", "energy_above_hull_meV_per_atom": 47, "magnetic_order": "antiferromagnetic"}, "notes_on_the_results": {"notes": ["Every transition is moved up by 0.40 eV, which makes the least direct gap 0.56 eV, as in HSE06. That is also its band gap.", "The transition across r²SCAN+U's least direct gap is weak: its Kane energy 2|p|²/m is 0.04 eV, as a mean over polarisations. No transition at that point up to 3.0 eV higher has a mean Kane energy of 1 eV. But absorption is strong just above that gap, so the transition across the least direct gap doesn't describe the edge.", "Some polarisation reaches 1 per μm at 0.56 eV, and each has done so by 3.25 eV. But they don't all reach it at once until 3.64 eV.", "Up to 8 eV, the mean ε₂, smoothed by 0.1 eV, has peaks of 13 at 0.6 eV, 0.77 at 3.8 eV, 0.60 at 6.0 eV and 1.6 at 7.3 eV.", "Light of 589 nm lies above the direct gap, so the index there is the real part of a complex one, which we haven't tested and which can change fast with the wavelength. The mean index rises by 0.1353 from 656 to 486 nm, for an Abbe number of 2.6, which doesn't count, since the crystal absorbs at or near those wavelengths.", "The mean indices, the absorption, its onsets and the efficiency are from n and k averaged over the three principal polarisations, whose permittivities are the eigenvalues of the complex tensor. The electronic permittivity is the mean of those eigenvalues in the static limit, and so needn't be the mean index squared. At 589 nm the three polarisations have indices of 0.95, 1.50 and 1.59, and coefficients 4πk/λ of 0.24, 0.02 and 0.11 per μm. The onsets that are given for single polarisations are for linear ones, which needn't be these. Where the polarisations differ much, a real film or powder can be far from their mean, depending on its grains' size and orientation.", "Sunlight (AM1.5G) offers 64.3 mA/cm² above the band gap of 0.56 eV, of which a film 500 nm thick on a mirror, with no reflection at its front, absorbs 20.2. With only the radiative loss of a perfect absorber with that gap, a film's efficiency would be 5.0%. That is as uncertain as the absorption near the edge.", "At photon energies where a polarisation has a negative ε₁ and an ε₂ under 0.05, it reflects light and hardly absorbs it, so its k counts as zero in the absorption, the onsets and the efficiency. That holds for a uniform film, and for these smeared lines, which have no far tails. Lines with tails could absorb much of that light, and so could a film of very fine grains, unless all three ε₁ are negative. Counting that k would raise the efficiency from 5.0 to 12.4%.", "The shift exceeds the gap that it corrects, so the strength of the absorption near the edge is uncertain. Where that absorption is strong, the index is uncertain too, even at long wavelengths. In a magnet one shift for all transitions is crude, and those within an ion's own shell, which colour many such crystals, are missing.", "The remaining notes are on the crystal's structure and ground state.", "The crystal's structure is within 0.1 Å of space group P-31m.", "The crystal's relaxation began in space group P-31m with 9 atoms in the primitive cell, and didn't keep that symmetry."]}, "run_times": {"this_property": ["HSE06 single point with band energies, 3 runs (36 atoms, 16 k-points, spin-polarised): from 2.3 min (bands at 3 k-points) to 3.3 min (bands at 5 k-points) on 32 vCPUs (Intel Xeon), summing to 8.4 min.", "PBEsol+U single point, 2 runs (36 atoms, 9 k-points, spin-polarised): 18 to 22 s each on 4 vCPUs (Intel Xeon).", "PBEsol+U search for the lowest filling of the orbitals (36 atoms, 9 k-points, spin-polarised, light settings): 11 min on 4 vCPUs (Intel Xeon).", "r²SCAN+U single point with independent-particle optics (36 atoms, 80 k-points, 330 bands, k·p interpolation between the k-points, spin-polarised): 6.5 min on 16 vCPUs (Intel Xeon).", "r²SCAN+U single point with independent-particle optics (36 atoms, 80 k-points, 1 k-point for the optics, 82 empty bands, spin-polarised): 3.0 min on 16 vCPUs (Intel Xeon).", "Together these used 7.8 vCPU-hours."]}}